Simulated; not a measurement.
{"formula": "Cs2Rb5O2Cl3", "space_group": "I4/mmm", "property": "spin–orbit splittings at the band edges", "method": {"name": "r²SCAN with spin–orbit coupling", "program": "dft", "known_error": "In our tests on 11 semiconductors with no atom heavier than tellurium, r²SCAN's split-off energies were typically 5% under the measured ones (in Carrier and Wei, arXiv:cond-mat/0403409), while its gaps are usually too narrow, and its spin splittings have had only one test against measurement (Sakano et al., arXiv:1205.3005)."}, "notes": ["The bands, and so the gap, were made self-consistent with spin–orbit coupling, with no atom moved.", "The crystal has an inversion, which with time reversal keeps every level twofold, so no band's spins are split."], "caution": "The crystal's structure or ground state is in some doubt; see the notes after the results.", "structure": {"cell": {"a": 5.377, "c": 27.59}, "sites": [["Cs", "4e", 0, 0, 0.1956], ["Rb", "2a", 0, 0, 0], ["Rb", "8g", 0, 0.5, 0.094], ["O", "4e", 0, 0, 0.0992], ["Cl", "2b", 0, 0, 0.5], ["Cl", "4e", 0, 0, 0.3276]], "relaxed_in": "r²SCAN+rVV10", "starting_structure": "a calculated one from the Alexandria database"}, "values": {"r²SCAN_gap_without_the_coupling_eV": 1.21, "r²SCAN_gap_with_the_coupling_eV": 1.21, "valence_top_at": "Γ", "conduction_bottom_at": "Γ", "valence_spin_splitting_meV": 0, "valence_spin_splitting_coefficient_α_eV_Å": 0, "conduction_spin_splitting_meV": 0, "conduction_spin_splitting_coefficient_α_eV_Å": 0}, "ground_state": {"method": "r²SCAN+rVV10", "program": "dft", "energy_above_hull_meV_per_atom": 36, "magnetic_order": "none"}, "notes_on_the_results": {"notes": ["Without the coupling, neither edge is a threefold level that lies clear of the other bands, so no split-off energy is given.", "The remaining notes are on the crystal's structure and ground state.", "At its size, the gap in r²SCAN+rVV10 is typically 20 to 40% too narrow, by our tests, and can be under half the real one."]}, "run_times": {"this_property": ["r²SCAN single point, 2 runs (12 atoms): 8 s (25 k-points) and 16 s (100 k-points) on 4 vCPUs (Intel Xeon).", "r²SCAN single point with band energies, 4 runs (12 atoms, 25 k-points): from 9 s (bands at 3 k-points) to 25 s (bands at 29 k-points) on 4 vCPUs (Intel Xeon), summing to 55 s.", "r²SCAN+SOC single point with band energies (12 atoms, 25 k-points, with a search for the band edges over many further k-points): 18 s on 16 vCPUs (Intel Xeon).", "Together these used 10 vCPU-minutes."]}}